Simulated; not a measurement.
{"material": "amorphous Ca₀.₆Ti₀.₄O₁.₄ on 4H-SiC", "family": "amorphous insulators on GaN and silicon carbide", "design": {"channel": "4H-SiC", "host": "Ca", "guest": "Ti", "share": 0.4, "nitrogen": 0}, "what": "band alignment of amorphous Ca₀.₆Ti₀.₄O₁.₄ on 4H-SiC(0001)", "method": "The line-up is the mean of 10 stacks in r²SCAN, and the insulator's edges are the median of 6 vibrating cells in dielectric-dependent PBE0. All were quenched with the learned potential PET-MAD. The channel's edges are HSE06's, with spin–orbit coupling. The code is our DFT code, but for the channel's lattice and spin–orbit shift and the permittivity, which are VASP's. The interfaces are abrupt, with no interlayer. A stack has a gap if r²SCAN gives it over 0.3 eV at its one k-point. The others are averaged in, and the barriers are unsound if they are the majority. The optical permittivity is from r²SCAN in VASP.", "check_against_measurements": {"summary": "Barriers for holes were compared with 18 photoemission values from three groups, mostly of simple oxides on GaN. A change of insulator within one group's values was 0.63 eV off, against 1.03 eV for predicting no change, but among the metal oxides alone it was hardly better than predicting no change. Barriers for electrons failed the same check (1.6 eV off, no better than no change), and oxynitrides, the interface's own dipole and the other properties are unchecked.", "properties": {"barrier for holes": {"bar": "missed, with an error in a change of 0.63 eV, where 0.5 was allowed and predicting no change gives 1.03", "least_change_taken_as_resolved": "0.65 eV"}}, "failed": {"barrier for electrons": "an error in a change of 1.63 eV, against a bar of 0.50 and 1.60 for predicting no change"}}, "known_limit": "Against 12 measured cases on GaN and SiC, ten of this method's conduction edges were within about 0.8 eV, as often high as low. MgO's was about 3 eV too low, and that of an oxide of Al and Ti 1.5 eV too high. So a change in the barrier for electrons between insulators was no better than predicting none.", "caveats": ["By our own rule, a cell is partly crystallised if its cations' strongest Bragg peak is over half a perfect crystal's. Glassy ones have 0.15 to 0.4 of it, and some lie between.", "The hybrid's gaps of these glasses can miss those of real films by about 2 eV either way. Silica's is 9.9 eV against a measured 8.9 (Afanas'ev and Stesmans, 2000), and MgO's barriers on GaN are 2.3 eV for holes and 0.1 for electrons, against a measured 1.2 and 2.8 (Supardan and colleagues, 2019)."], "percent_of_stacks_with_a_gap": 100.0, "channel_gap_ev": 3.137, "values": {"electron_barrier_ev": -0.135, "hole_barrier_ev": 2.957, "insulator_gap_ev": 5.959, "density_g_cm3": 3.073, "optical_permittivity": 3.454}, "standard_errors_of_sampling": {"electron_barrier_ev": 0.164, "hole_barrier_ev": 0.147, "insulator_gap_ev": 0.104, "density_g_cm3": 0.034, "optical_permittivity": 0.03}, "partly_crystallised_but_counted_with_the_rest": {"stacks": "0 of 10", "cells_of_the_glass": "0 of 6"}, "definitions": "The barrier for holes is the channel's valence edge less the insulator's, and that for electrons is the insulator's conduction edge less the channel's. By our own rule, the glass's valence edge passes over one filled level for every 20 anions, which in oxides usually puts it 0.2 to 0.7 eV under the highest, and with nitrogen can put it further. Its conduction edge passes over up to as many empty levels that are spread over fewer than ten atoms.", "run_times": ["r²SCAN and HSE06 on the channel's crystal in our DFT code (8 atoms): 8 s on 16 vCPUs (Intel Xeon).", "melt, quench and vibrations of the glass with PET-MAD, 6 runs (108 atoms): 1,828 to 1,943 s each on 4 vCPUs (AMD EPYC).", "r²SCAN relaxation of the glass in our DFT code, 6 runs (108 atoms): 170 to 753 s each on 16 vCPUs (AMD EPYC, Intel Xeon).", "levels of the glass in our DFT code, once with HSE06 and twice with dielectric-dependent PBE0, 6 runs (108 atoms): 351 to 775 s each on 16 vCPUs (AMD EPYC, Intel Xeon).", "melt and quench of the insulator on the channel with PET-MAD, 10 runs (281 atoms): 707 to 1,510 s each on 16 vCPUs (AMD EPYC, Intel Xeon).", "r²SCAN relaxation of the stack in our DFT code, 10 runs (377 atoms): 262 to 895 s each on 16 vCPUs (AMD EPYC, Intel Xeon)."]}